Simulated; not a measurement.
{"formula": "RuIr2", "space_group": "P-3m1", "property": "plasma frequency and Fermi velocity", "method": {"name": "r²SCAN", "program": "The DFT code and BoltzTraP2 26.3.1", "known_error": "In our tests on 28 metals, its plasma frequencies missed the measured ones by 13% in the median and were mostly too high, most of all in the magnets Fe and FeSn, at 1.7 and 2.6 times the measured."}, "notes": ["BoltzTraP2 interpolated the bands from 1429 irreducible k-points. The sums over the Fermi surface are at 300 K, without spin–orbit coupling. The plasma frequency is Drude's, unscreened. All electrons are taken to have one mean free path λ, which isn't calculated. Correlations that make electrons heavier are left out."], "structure": {"cell": {"a": 2.701, "c": 6.635}, "sites": [["Ru", "1a", 0, 0, 0], ["Ir", "2d", "1/3", "2/3", 0.328]], "relaxed_in": "r²SCAN", "starting_structure": "a calculated one from the Alexandria database"}, "values": {"plasma_frequency_eV": 9.53, "rms_fermi_velocity_1e5_m_per_s": 7.25, "resistivity_times_mean_free_path_1e-16_ohm_m2": 4.21, "lowest_plasma_frequency_eV": 8.34, "highest_plasma_frequency_eV": 10.07, "resistivity_times_mean_free_path_along_best_axis_1e-16_ohm_m2": 3.78, "resistivity_times_mean_free_path_along_worst_axis_1e-16_ohm_m2": 5.43}, "ground_state": {"method": "r²SCAN", "program": "dft", "energy_above_hull_meV_per_atom": 23, "magnetic_order": "none"}, "notes_on_the_results": {"notes": ["The plasma frequency is 10.07 eV in the ab plane and 8.34 along c, with a root mean square of 9.53. On their own k-mesh, these sums have 0.93 states per eV and atom at the Fermi level.", "The resistivity times λ is 3.78 × 10⁻¹⁶ Ω m² in the ab plane and 5.43 along c, with a harmonic mean of 4.21."]}, "run_times": {"this_property": ["r²SCAN single point with band energies, 5 runs (3 atoms, 1,125 k-points): from 7 s (bands at 204 k-points) to 13 s (bands at 1,429 k-points) on 4 vCPUs, summing to 51 s.", "BoltzTraP2, band interpolation and Boltzmann transport, 3 runs (3 atoms, 8 bands): from 20 s (204 irreducible k-points) to 28 s (1,429 irreducible k-points) on 4 vCPUs (AMD EPYC), summing to 71 s.", "Together these used 8.1 vCPU-minutes."]}}